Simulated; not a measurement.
{"formula": "Mg3ZnIn3", "space_group": "Cmmm", "property": "electric field gradients and quadrupole couplings", "method": {"name": "r²SCAN", "program": "dft", "known_error": "In our tests on 74 crystals, 83 quadrupole couplings of various elements lay typically 10% from the measured ones, and within 25% four times in five, though small ones can be far off."}, "notes": ["The gradients are for atoms at rest. Vzz is the tensor's principal value of largest size. A coupling is the size of eQVzz/h, for the isotope's tabulated quadrupole moment Q (Stone, IAEA, INDC(NDS)-0833, 2021). A site's number counts its element's sites in the structure's order.", "Spin–orbit coupling is left out, which can move the gradients at and beside In. In our tests it moved some heavy elements' by next to nothing, and Bi's in Bi₂Se₃ by over half."], "caution": "Some of these results are doubtful; see the notes after them.", "structure": {"cell": {"a": 9.607, "b": 9.804, "c": 6.602}, "sites": [["Mg", "4k", 0, 0, 0.2339], ["Mg", "8m", 0.25, 0.25, 0.2331], ["Zn", "4i", 0, 0.2529, 0], ["In", "4g", 0.3344, 0, 0], ["In", "4h", 0.2825, 0, 0.5], ["In", "4j", 0, 0.2629, 0.5]], "relaxed_in": "r²SCAN", "starting_structure": "a calculated one from the Alexandria database"}, "values": {"sites": {"Mg1": {"Vzz_1e21_V_per_m2": 0.84, "asymmetry": 0.54, "isotope": "25Mg", "quadrupole_coupling_size_MHz": 4.04, "highest_NQR_line_MHz": 1.15}, "Mg2": {"Vzz_1e21_V_per_m2": 0.47, "asymmetry": 0.7, "isotope": "25Mg", "quadrupole_coupling_size_MHz": 2.26, "highest_NQR_line_MHz": 0.627}, "Zn": {"Vzz_1e21_V_per_m2": 1.96, "asymmetry": 0.4, "isotope": "67Zn", "quadrupole_coupling_size_MHz": 5.78, "highest_NQR_line_MHz": 1.68}, "In1": {"Vzz_1e21_V_per_m2": -11.2, "asymmetry": 0.31, "Vzz_axis": "along b", "isotope": "115In", "quadrupole_coupling_size_MHz": 208, "highest_NQR_line_MHz": 34.5}, "In2": {"Vzz_1e21_V_per_m2": 6.47, "asymmetry": 0.26, "Vzz_axis": "along a", "isotope": "115In", "quadrupole_coupling_size_MHz": 121, "highest_NQR_line_MHz": 20.0}, "In3": {"Vzz_1e21_V_per_m2": -5.79, "asymmetry": 0.45, "Vzz_axis": "along a", "isotope": "115In", "quadrupole_coupling_size_MHz": 108, "highest_NQR_line_MHz": 17.7}}}, "ground_state": {"method": "r²SCAN", "program": "dft", "energy_above_hull_meV_per_atom": 59, "magnetic_order": "none"}, "notes_on_the_results": {"notes": ["At In3, a coarser mesh of k-points changes the gradient by 7%.", "By Löwdin's projections, In1's p orbital along the axis of Vzz holds 1.18 electrons, and the two across it 0.82 each on average; In2's p orbital along the axis of Vzz holds 0.77 electrons, and the two across it 0.89 each on average; In3's p orbital along the axis of Vzz holds 0.97 electrons, and the two across it 0.95 each on average. These counts move charge from anions to cations, so they compare only between sites with like neighbours, and to about 0.03 electron. In our tests such counts followed large changes of a gradient, but not always those of about 10%.", "At Mg1, Mg2 and Zn, a coarser mesh of k-points may change the gradient by up to a quarter, or by 0.04 × 10²¹ V/m² where it is small."]}, "run_times": {"this_property": ["r²SCAN single point with electric field gradients, 2 runs (14 atoms): 9 s (288 k-points) and 36 s (600 k-points) on 16 vCPUs (Intel Xeon).", "r²SCAN single point (14 atoms, 288 k-points): 16 s on 16 vCPUs (AMD EPYC).", "Together these used 16 vCPU-minutes."]}}